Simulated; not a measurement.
{"formula": "Ca3Ga3Ge2", "space_group": "Cmcm", "property": "electric field gradients and quadrupole couplings", "method": {"name": "r²SCAN", "program": "dft", "known_error": "In our tests on 74 crystals, 83 quadrupole couplings of various elements lay typically 10% from the measured ones, and within 25% four times in five, though small ones can be far off."}, "notes": ["The gradients are for atoms at rest. Vzz is the tensor's principal value of largest size. A coupling is the size of eQVzz/h, for the isotope's tabulated quadrupole moment Q (Stone, IAEA, INDC(NDS)-0833, 2021). A site's number counts its element's sites in the structure's order."], "caution": "Some of these results are doubtful; see the notes after them.", "values": {"sites": {"Ca1": {"Vzz_1e21_V_per_m2": -1.22, "asymmetry": 0.22, "isotope": "43Ca", "quadrupole_coupling_size_MHz": 1.2, "highest_NQR_line_MHz": 0.256}, "Ca2": {"Vzz_1e21_V_per_m2": 1.15, "asymmetry": 0.99, "isotope": "43Ca", "quadrupole_coupling_size_MHz": 1.13, "highest_NQR_line_MHz": 0.217}, "Ga1": {"Vzz_1e21_V_per_m2": -2.78, "asymmetry": 0.59, "Vzz_axis": "along b", "isotope": "69Ga", "quadrupole_coupling_size_MHz": 11.5, "highest_NQR_line_MHz": 6.06}, "Ga2": {"Vzz_1e21_V_per_m2": -3.19, "asymmetry": 0.45, "Vzz_axis": "towards a neighbouring Ga", "isotope": "69Ga", "quadrupole_coupling_size_MHz": 13.2, "highest_NQR_line_MHz": 6.82}, "Ge": {"Vzz_1e21_V_per_m2": -6.1, "asymmetry": 0.48, "isotope": "73Ge", "quadrupole_coupling_size_MHz": 28.9, "highest_NQR_line_MHz": 4.73}}}, "structure": {"cell": {"a": 4.092, "b": 11.449, "c": 15.918}, "sites": [["Ca", "4c", 0, 0.0569, 0.25], ["Ca", "8f", 0, 0.3484, 0.0918], ["Ga", "4c", 0, 0.7861, 0.25], ["Ga", "8f", 0, 0.0631, 0.0591], ["Ge", "8f", 0, 0.3509, 0.6182]], "relaxed_in": "r²SCAN", "starting_structure": "a calculated one from the Alexandria database"}, "ground_state": {"method": "r²SCAN", "program": "dft", "energy_above_hull_meV_per_atom": 52, "magnetic_order": "none"}, "notes_on_the_results": {"notes": ["At Ga1, a coarser mesh of k-points changes the gradient by 9%.", "By Löwdin's projections, Ga1's p orbital along the axis of Vzz holds 0.83 electrons, and the two across it 0.75 each on average; Ga2's p orbital along the axis of Vzz holds 0.79 electrons, and the two across it 0.81 each on average. These counts move charge from anions to cations, so they compare only between sites with like neighbours, and to about 0.03 electron. In our tests an imbalance of under 0.2 electron followed the gradient poorly.", "At Ca1, Ca2 and Ge, a coarser mesh of k-points may change the gradient by up to a quarter, or by 0.04 × 10²¹ V/m² where it is small.", "Where the asymmetry is near 1, Vzz's sign and axis say little."]}, "run_times": {"this_property": ["r²SCAN single point with electric field gradients, 2 runs (16 atoms): 20 s (288 k-points) and 32 s (576 k-points) on 16 vCPUs (Intel Xeon).", "r²SCAN single point (16 atoms, 288 k-points): 44 s on 16 vCPUs (Intel Xeon).", "Together these used 26 vCPU-minutes."]}}